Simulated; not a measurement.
{"formula": "HfCrIn5", "space_group": "P4/mmm", "property": "Bader charges", "method": {"name": "r²SCAN, with Bader's analysis of the density", "program": "our DFT code", "known_error": "In our tests on over 100 crystals, our DFT code's and VASP's mean charges of an element differed by 0.01 e in the median, and by about 0.3 e at most, in perchlorates, where our DFT code's match a calculation with all the electrons."}, "notes": ["Sites are numbered by element in the order of the structure's list, and are given only where an element's atoms differ by 0.05 e or more.", "A Bader charge is not an oxidation state: in a salt it's usually smaller, and in an alloy it also counts how the atoms share the space.", "Our own script averages the atoms' charges, and gives any maximum of the density on a bond between two like atoms of a non-metal or metalloid to those atoms.", "Electrons between the atoms, as in an electride, count as an atom's unless the density has a maximum there.", "The values leave out spin–orbit coupling.", "The remaining notes are on the crystal's structure and ground state.", "r²SCAN puts the magnetic metals Cr, Fe and Co too low in energy beside many of their compounds, so one that has been made can seem unstable, most of all where that element is among its competing phases.", "r²SCAN can give a metal moments that are too large, or that the real one lacks, and can choose the wrong order."], "caution": "The crystal's structure or ground state is in some doubt; see the notes after the results.", "structure": {"cell": {"a": 4.514, "c": 7.661}, "sites": [["Hf", "1a", 0, 0, 0], ["Cr", "1b", 0, 0, 0.5], ["In", "1c", 0.5, 0.5, 0], ["In", "4i", 0, 0.5, 0.2881]], "relaxed_in": "r²SCAN", "starting_structure": "a guess, made by putting other elements into a known structure and scaling its cell"}, "values": {"mean_charges_e": {"Hf": 1.17, "Cr": 0.43, "In": -0.32}, "charges_of_unlike_sites_e": {"In1": -0.42, "In2": -0.29}, "mean_basin_volumes_Å3": {"Hf": 18.2, "Cr": 14.5, "In": 24.7}}, "ground_state": {"method": "r²SCAN", "program": "our DFT code", "energy_above_hull_meV_per_atom": 85, "magnetic_order": "antiferromagnetic", "kind_of_order_is_decided_in_this_method": false}, "notes_on_the_results": {"notes": ["The remaining notes are on the crystal's structure and ground state.", "The magnetic order is undecided, since the lowest states are too close to rank with confidence.", "Against the structure on which the magnetic orders were first compared, the lowest one's relaxation strains the crystal by up to 3.7%."]}, "run_times": {"this_property": ["Our DFT code, r²SCAN single point with Bader charges (14 atoms, 288 k-points, spin-polarised): 34 s on 16 vCPUs (AMD EPYC)."]}}